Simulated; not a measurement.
{"formula": "Ca2MgMoO6", "space_group": "P2_1/c", "property": "large polarons", "method": {"name": "r²SCAN, by Fröhlich's model and Feynman's solution of it, from the band masses, the Born charges and the vibrations at Γ", "program": "dft", "known_error": "In our tests on six simple semiconductors and halides, the electrons' coupling lay within 20% of the value that follows from measurements in five (listed by Devreese, arXiv:cond-mat/0004497) and was half of it in CuCl (whose measured phonon we took from memory), and holes, edges of d or f bands and compounds of Pb, Bi or Po weren't tested."}, "notes": ["Masses are in electron masses, at the polar phonons' energy from each band edge, and α is the Fröhlich coupling. The model leaves out short-range forces, which can trap a carrier whatever its α.", "Here k is in the reciprocal vectors of the cell that is given.", "The remaining notes are on the crystal's structure and ground state.", "The gap in r²SCAN is typically 20 to 30% too narrow, by our tests."], "values": {"electron_frohlich_coupling": 3.12, "electron_polaron_binding_meV": 252, "electron_polaron_mass_m_e": 4.0, "hole_frohlich_coupling": null, "hole_polaron_binding_meV": null, "hole_polaron_mass_m_e": null, "mean_longitudinal_polar_phonon_meV": 77}, "structure": {"cell": {"a": 5.39, "b": 5.551, "c": 9.378, "beta": 124.97}, "sites": [["Ca", "4e", 0.236, 0.0523, 0.7479], ["Mg", "2a", 0, 0, 0], ["Mo", "2d", 0.5, 0, 0.5], ["O", "4e", 0.1698, 0.195, 0.4563], ["O", "4e", 0.2592, 0.716, 0.4511], ["O", "4e", 0.348, 0.0272, 0.2595]], "relaxed_in": "r²SCAN", "starting_structure": "a calculated one from the Alexandria database"}, "ground_state": {"method": "r²SCAN", "program": "dft", "energy_above_hull_meV_per_atom": 0, "magnetic_order": "none"}, "notes_on_the_results": {"notes": ["ε∞ is 4.49 and ε₀ is 22.0, and 1/ε∞ − 1/ε₀, as a mean over directions, is 0.177. The longitudinal polar modes that screen most lie between 59 and 96 meV.", "Electrons, at Γ: the conductivity mass is 2.0, and α uses ⟨√m⟩² = 1.7. Summed over the polar modes, α is 3.12, and with a mean phonon of 77 meV the length √(ħ/2mω) is 5.4 Å. The polaron is bound by 252 meV, and its mass is 4.0. So heavy a carrier, with so short a length, may really be a small polaron, which this model doesn't describe. Another valley at the zone-boundary point k = (0.5, 0.5, −0.5), 0.06 eV further from the gap, is left out.", "Holes, at a point near k = (0.38, 0, −0.57): the conductivity mass is 12, and α uses ⟨√m⟩² = 8.6. Summed over the polar modes, α is 7.01, and with a mean phonon of 77 meV the length √(ħ/2mω) is 2.4 Å. The polaron is bound by 628 meV, and its mass is 250. With the band's anisotropy, the coupling adds to the polaron's mass, to first order, as α = 8.88 would in a round band. By direction and band, the masses run from about 2.2 to 18 or more, so one mass stands for them only roughly. The polaron's binding and mass are unsure, since so strongly coupled a carrier may well trap itself and hop, which a large polaron's model doesn't describe. Many carriers would lie further from the edge than the band was followed, so the conductivity mass and the polaron's mass are rough. None of these numbers for the holes counts as a value, since in r²SCAN another valley, or a flat stretch of the band, lies within 0.05 eV of their edge, and the model leaves that out.", "Each band within 0.12 eV of an edge is calculated out to 0.4 Å⁻¹ from it, and interpolated smoothly between the calculated directions. The conductivity mass is from the carriers' mean squared speed in those bands, by Boltzmann's weights. Their kT is set to two fifths of the phonons' energy, so that a parabolic band's current would be carried at that energy.", "For the coupling and the range of masses, a band is taken as a parabola in each direction, which understates α and the polaron's mass where it flattens further out. Where it doesn't reach the phonons' energy, the parabola is fitted where it comes nearest to that, and is rough. In the coupling, a split-off band counts by its Boltzmann factor at 300 K, or is left out if it's over 0.04 eV away and flat in some direction. A polaron's mass is the conductivity mass times the factor that Feynman's whole solution gives for the ellipsoid that best fits its band."]}, "run_times": {"this_property": ["r²SCAN DFPT Γ-point phonons, permittivity and Born charges with their ground state (20 atoms, 36 k-points, further k-points of its own for the field's response): 44 s on 16 vCPUs (AMD EPYC).", "r²SCAN single point with band energies, 2 runs (20 atoms, 36 k-points): 12 s (bands at 196 k-points) and 13 s (bands at 105 k-points) on 16 vCPUs (AMD EPYC).", "r²SCAN single point with band energies, 6 runs (20 atoms, 36 k-points): from 8 s (bands at 5 k-points) to 12 s (bands at 15 k-points) on 4 vCPUs (AMD EPYC), summing to 66 s.", "Together these used 23 vCPU-minutes."]}}